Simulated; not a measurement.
{"formula": "MgMn3Pd12", "space_group": "P4/mmm", "property": "altermagnetism and spin splitting", "method": {"name": "r²SCAN", "program": "dft", "known_error": "Its classing of a given order agreed with a second analysis for all 137 antiferromagnets in our tests, so it is as sure as the calculated order and structure."}, "notes": ["The remaining notes are on the crystal's structure and ground state.", "r²SCAN can give a metal moments that are too large, or that the real one lacks, and can choose the wrong order."], "caution": "The crystal's structure or ground state is in some doubt; see the notes after the results.", "structure": {"cell": {"a": 3.907, "c": 15.647}, "sites": [["Mg", "1a", 0, 0, 0], ["Mn", "1b", 0, 0, 0.5], ["Mn", "2g", 0, 0, 0.251], ["Pd", "1c", 0.5, 0.5, 0], ["Pd", "1d", 0.5, 0.5, 0.5], ["Pd", "2h", 0.5, 0.5, 0.2512], ["Pd", "4i", 0, 0.5, 0.1272], ["Pd", "4i", 0, 0.5, 0.3756]], "relaxed_in": "r²SCAN", "starting_structure": "a calculated one from the Alexandria database"}, "values": {"is_altermagnet": false, "largest_spin_moment_within_a_sphere_μB": 4.19}, "ground_state": {"method": "r²SCAN", "program": "dft", "energy_above_hull_meV_per_atom": 4, "magnetic_order": "antiferromagnetic", "kind_of_order_is_decided_in_this_method": false}, "notes_on_the_results": {"notes": ["In the calculated order, spins are parallel out to 7.81 Å, and opposed in all of the Mn2–Mn2 pairs at 7.86 Å and in none at 8.72 Å. An element's sites are numbered as they come in the structure. The real crystal's pattern can be another.", "It isn't an altermagnet, since a translation takes one spin's atoms to the other's, which makes the two spins' bands the same at every k-point. None of the orders that were searched is one.", "The remaining notes are on the crystal's structure and ground state.", "The magnetic order is undecided, since the lowest states are too close to rank with confidence."]}}